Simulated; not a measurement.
{"formula": "Sr2Zn3InGa4", "space_group": "P-4m2", "property": "Bader charges", "method": {"name": "r²SCAN, with Bader's analysis of the density", "program": "our DFT code", "known_error": "In our tests on over 100 crystals, our DFT code's and VASP's mean charges of an element differed by 0.01 e in the median, and by about 0.3 e at most, in perchlorates, where our DFT code's match a calculation with all the electrons."}, "notes": ["Sites are numbered by element in the order of the structure's list, and are given only where an element's atoms differ by 0.05 e or more.", "A Bader charge is not an oxidation state: in a salt it's usually smaller, and in an alloy it also counts how the atoms share the space.", "Our own script averages the atoms' charges, and gives any maximum of the density on a bond between two like atoms of a non-metal or metalloid to those atoms.", "Electrons between the atoms, as in an electride, count as an atom's unless the density has a maximum there."], "values": {"mean_charges_e": {"Sr": 1.36, "Zn": -0.29, "In": -0.1, "Ga": -0.44}, "charges_of_unlike_sites_e": {"Zn1": -0.14, "Zn2": -0.36, "Ga1": -0.29, "Ga2": -0.29, "Ga3": -0.59}, "mean_basin_volumes_Å3": {"Sr": 19.3, "Zn": 19.4, "In": 24.3, "Ga": 22.4}}, "structure": {"cell": {"a": 4.338, "c": 11.206}, "sites": [["Sr", "2g", 0, 0.5, 0.2582], ["Zn", "1a", 0, 0, 0], ["Zn", "2g", 0, 0.5, 0.6295], ["In", "1b", 0.5, 0.5, 0], ["Ga", "1c", 0.5, 0.5, 0.5], ["Ga", "1d", 0, 0, 0.5], ["Ga", "2g", 0, 0.5, 0.8537]], "relaxed_in": "r²SCAN", "starting_structure": "a calculated one from the Alexandria database"}, "ground_state": {"method": "r²SCAN", "program": "our DFT code", "energy_above_hull_meV_per_atom": 22, "magnetic_order": "none"}, "run_times": {"this_property": ["Our DFT code, r²SCAN single point with Bader charges (10 atoms, 384 k-points): 31 s on 4 vCPUs (AMD EPYC)."]}}